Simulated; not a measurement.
{"formula": "Zr2VRh", "space_group": "P4/mmm", "property": "plasma frequency and Fermi velocity", "method": {"name": "r²SCAN", "program": "The DFT code and BoltzTraP2 26.3.1", "known_error": "In our tests on 28 metals, its plasma frequencies missed the measured ones by 13% in the median and were mostly too high, most of all in the magnets Fe and FeSn, at 1.7 and 2.6 times the measured."}, "notes": ["BoltzTraP2 interpolated the bands from 2205 irreducible k-points. The sums over the Fermi surface are at 300 K, without spin–orbit coupling. The plasma frequency is Drude's, unscreened. All electrons are taken to have one mean free path λ, which isn't calculated. Correlations that make electrons heavier are left out.", "These are the figures of the magnetic order that is given, and can change much with that order.", "The remaining notes are on the crystal's structure and ground state.", "r²SCAN can give a metal moments that are too large, or that the real one lacks, and can choose the wrong order."], "values": {"plasma_frequency_eV": 3.17, "rms_fermi_velocity_1e5_m_per_s": 2.77, "resistivity_times_mean_free_path_1e-16_ohm_m2": 15.9, "lowest_plasma_frequency_eV": 2.83, "highest_plasma_frequency_eV": 3.33, "resistivity_times_mean_free_path_along_best_axis_1e-16_ohm_m2": 14.0, "resistivity_times_mean_free_path_along_worst_axis_1e-16_ohm_m2": 21.9}, "structure": {"cell": {"a": 3.338, "c": 6.56}, "sites": [["Zr", "2g", 0, 0, 0.2565], ["V", "1c", 0.5, 0.5, 0], ["Rh", "1d", 0.5, 0.5, 0.5]], "relaxed_in": "r²SCAN", "starting_structure": "a calculated one from the Alexandria database"}, "ground_state": {"method": "r²SCAN", "program": "dft", "energy_above_hull_meV_per_atom": 4, "magnetic_order": "antiferromagnetic"}, "notes_on_the_results": {"notes": ["The plasma frequency is 3.33 eV in the ab plane and 2.83 along c, with a root mean square of 3.17. On their own k-mesh, these sums have 0.92 states per eV and atom at the Fermi level.", "The resistivity times λ is 14.0 × 10⁻¹⁶ Ω m² in the ab plane and 21.9 along c, with a harmonic mean of 15.9."]}, "run_times": {"this_property": ["r²SCAN single point with band energies, 12 runs (8 atoms, 1,568 k-points, spin-polarised): from 19 s (bands at 60 k-points) to 67 s (bands at 320 k-points) on 16 vCPUs, summing to 6.7 min.", "BoltzTraP2, band interpolation and Boltzmann transport, 5 runs (8 atoms): from 6 s (14 bands, 60 irreducible k-points) to 48 s (16 bands, 2,205 irreducible k-points) on 4 vCPUs (AMD EPYC), summing to 80 s.", "Together these used 1.9 vCPU-hours."]}}